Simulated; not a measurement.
{"formula": "CoPd2O6", "space_group": "P-31m", "property": "altermagnetism and spin splitting", "method": {"name": "r²SCAN+U+rVV10 (U = 2.3 eV on Co)", "program": "dft", "known_error": "Its classing of a given order agreed with a second analysis for all 137 antiferromagnets in our tests, so it is as sure as the calculated order and structure."}, "notes": ["These values belong to the calculated collinear order, which may well not be the real one, and another order would have others.", "The remaining notes are on the crystal's structure and ground state.", "In our tests on oxides, the gap in r²SCAN with a U missed measured ones by 0.5 eV on average, and was about as often too wide as too narrow.", "r²SCAN+U+rVV10 can choose the wrong magnetic order, or give one to a crystal that really has none."], "values": {"is_altermagnet": false, "largest_spin_moment_within_a_sphere_μB": 1.08}, "structure": {"cell": {"a": 5.148, "c": 4.226}, "sites": [["Co", "1a", 0, 0, 0], ["Pd", "2c", "1/3", "2/3", 0], ["O", "6k", 0.3193, 0, 0.2248]], "relaxed_in": "r²SCAN+U+rVV10 (U = 2.3 eV on Co)", "starting_structure": "a calculated one from the Alexandria database"}, "ground_state": {"method": "r²SCAN+U+rVV10", "program": "dft", "energy_above_hull_meV_per_atom": 100, "magnetic_order": "antiferromagnetic"}, "notes_on_the_results": {"notes": ["In the calculated order, spins are opposed in all of the Co–Co pairs at 4.23 Å and in 2/3 at 5.15 Å. The real crystal's pattern can be another.", "It isn't an altermagnet, since a translation takes one spin's atoms to the other's, which makes the two spins' bands the same at every k-point. None of the orders that were searched is one."]}}